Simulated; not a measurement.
{"property": "binding of a point defect to a dislocation", "host": "ZnTe", "host_structure": "zinc-blende", "dislocation": "30° Shockley partial", "burgers_vector": "1/6⟨112⟩, 2.50 Å long", "line": "⟨110⟩", "glide_plane": "{111}", "core": "Te core", "form": "a bonding that the learned potential proposed", "defect": "Ag in place of Zn", "series": ["Substitutes for Zn, and its vacancy, at the 30° Shockley partial (Te core) in ZnTe, by defect", "Ag in place of Zn at the dislocations of ZnTe, by dislocation"], "definition": "The defect's energy in the perfect crystal less that at its best place found at the core, each over the same cell without it, so that a positive value means attraction. The defect is defined by the atoms added and removed, and may take any shape. The main value has the Fermi level at the middle of each method's own gap, and on each side the charge that HSE06 makes stable there, among those found. The cores' own bands keep their filling.", "cell": "A periodic cell of 576 atoms, 17.3 Å long along the line, has two straight dislocations of opposite sign, joined by a ribbon of intrinsic stacking fault. Each lies 21 Å from the nearest other, and the cell was strained to cancel its mean stress, except along the line. The two cores are chemically unlike, and can carry opposite charges, which shifts each one's electrostatic potential. One dislocation takes the defect.", "method": "Plane-wave PAW DFT in our DFT code, at 0 K, with no vibrations or spin–orbit coupling. Every run has a cutoff of 330 eV (the middle of its fade, and below the program's default for many elements), with our DFT code's larger frozen core for Te, and Gaussian smearing of 0.01 eV. r²SCAN relaxed the structures, at its own lattice. The values in HSE06 and a dielectric-dependent r²SCAN hybrid (12.7% exact exchange, which is 1/ε∞ in r²SCAN) are single points on those. Each supercell's energy follows our DFT code's search for lower electronic states, magnetic ones included. The reference is a perfect supercell of 576 atoms with the same length along the line. Forces are under 0.02 eV/Å, at the k-point (¼, ¼, ¼). Charged cells have Kumagai and Oba's correction, with r²SCAN's static permittivity (a mean of 10.5), and the two cells are aligned by the potential at the atoms farthest from the cores. A charge counts only where our own test finds its carriers bound to the defect, and not spread through the cell or along a core. A carrier that only a hybrid's own relaxation would trap is missed.", "search": "At the core the learned potential PET-MAD made 62 relaxations, from unlike sites and from random leaps. At each charge of the main search another learned potential relaxed 42 starts. DFT relaxed 39 structures: the lowest of those and some sites picked for their strain or bonding, and at other charges its own lowest and some with a bond opened, and some in or beside the form in which the clean core traps a pair of carriers. The perfect crystal was searched likewise, with 5 in DFT.", "known_errors": "This kind of calculation missed its small check against measurements. In Si, r²SCAN binds neutral O 44% and neutral B 90% more strongly than measured, and neutral Au 53% more weakly, though measurements average over sites. A weaker check of sites, mostly against images of nitride alloys, passed with 9 of 10: in eight cases in GaN, AlN and diamond (four from one experiment) r²SCAN puts the solute on the observed side of the core, as its size alone would, and in GaN it picks the dislocation that gathers more Al, but not the one that gathers more Mg. Binding energies in other hosts, and the charge levels, are unchecked. In 15 repeats, a cell with 1.8 times the atoms changed r²SCAN's binding by 0.025 eV (3%) on average, and by up to 0.08 eV (20%) for a charged dopant in GaAs. In 5, a longer line changed it by 0.016 eV (1%) on average. In 29 random cases, two searches from different seeds, one twice as wide and neither with exchanges of atoms, gave main values within 0.05 eV in 25. For a vacancy and an interstitial in SiC they differed by 0.6 and 0.7 eV (19 and 66%). In 6 cases the energy at some charge differed by over 0.1 eV, so the other charges and the levels are less sure. On 67 bindings in 14 semiconductors, r²SCAN in VASP differed by 0.024 eV (2%) on average, and at most by 0.18 eV (43%), for Cu in InP. That leaves out five in which VASP ended in another spin state, and those in which it gave no value. In 58 tests of r²SCAN, PBEsol and RPBE on small cells, these settings gave forces within 0.5% of those at 600 eV with the default cores.", "doubts": ["A charged defect's binding here includes the electrostatic potential of a charged line, which depends on the distance to the other core, and in a real crystal on its screening.", "Some of these results are doubtful; see the notes after them."], "charge": {"at_the_core": -1, "in_the_perfect_crystal": -1}, "binding_energy_eV": {"r²SCAN": 0.02, "HSE06": -0.01, "dielectric-dependent r²SCAN hybrid": 0.01}, "agreement": "At least one is within 0.03 eV of zero, so the sign is unsure. They span 0.03 eV, or 225% of their mean size.", "by_charge": {"+3": {"r²SCAN at the core": "4 Te at 2.74–2.84 Å, 0.0 μB, but not stable while the clean core is neutral, so the core itself may hold these carriers", "r²SCAN in the perfect crystal": "not calculated"}, "+2": {"r²SCAN at the core": "4 Te at 2.75–2.84 Å, 1.0 μB, but not stable while the clean core is neutral, so the core itself may hold these carriers", "r²SCAN in the perfect crystal": "not calculated"}, "+1": {"r²SCAN at the core": "4 Te at 2.77–2.84 Å, 0.0 μB", "r²SCAN in the perfect crystal": "leaves holes in a band"}, "0": {"r²SCAN at the core": "4 Te at 2.77–2.81 Å, 1.0 μB", "r²SCAN in the perfect crystal": "4 Te at 2.73–2.75 Å, 1.0 μB", "binding_eV": {"r²SCAN": 0.43}}, "−1": {"r²SCAN at the core": "4 Te at 2.77–2.82 Å, 0.0 μB", "r²SCAN in the perfect crystal": "4 Te at 2.74 Å, 0.0 μB", "binding_eV": {"r²SCAN": 0.02, "HSE06": -0.01}}}, "charge_levels": {"about": "Transitions between the charges that count, in eV above the perfect crystal's valence edge, so with no shallow, hydrogen-like ones. HSE06 has only the charges that r²SCAN makes stable, or nearly so, in or near its gap, at the core or in the crystal. The core's are given only within the window in which the clean core stays neutral, as judged by the clean array's bands and by opening or forming a bond to trap two carriers, with like trials of one. Here it's narrowed by a deeper trap, which separate runs found by relaxing a guest's charged form without the guest.", "r²SCAN": {"crystal's_gap": 1.8, "in_the_perfect_crystal": {"0/−1": 0.11}, "window": [0.48, 1.64], "at_the_core": {"+1/−1": 0.73}, "binding_eV_with_the_Fermi_level_at_the_window's_ends": [0.52, 0.02]}, "HSE06": {"crystal's_gap": 2.24, "in_the_perfect_crystal": {"0/−1": 0.15}, "window": [0.8, 2.08], "at_the_core": {"+1/−1": 1.07}, "binding_eV_with_the_Fermi_level_at_the_window's_ends": [0.53, -0.01]}}, "by_place": {"about": "r²SCAN's binding at each unlike place that it relaxed, with the charge −1 there and in the perfect crystal.", "columns": ["x from the core's middle (Å)", "y", "the clean site's volume (% over the crystal's)", "nearest atoms", "binding (eV)"], "rows": [[2.2, 3.8, 4.3, "4 Te at 2.77–2.82 Å", 0.02], [11.7, -10.1, 0.0, "4 Te at 2.74 Å", 0.01, "between the dislocations"], [-1.5, 3.8, 3.4, "4 Te at 2.76–2.83 Å", -0.01], [2.3, 3.9, 1.5, "4 Te at 2.76–2.78 Å", -0.1], [3.9, 0.4, -0.8, "4 Te at 2.70–2.78 Å", -0.44], [0.6, 0.4, -2.0, "4 Te at 2.69–2.89 Å", -0.44], [-1.1, 0.4, -2.2, "4 Te at 2.69–2.89 Å", -0.44]]}, "structures_in_r²SCAN": {"about": "Of the main states. Atoms are given in Å from the guest, with z along the line, and at the core y normal to {111}. The crystal's nearest neighbours are 2.65 Å apart. A Löwdin charge depends on its basis, and suits only a comparison of the two places.", "clean_core": {"period_ang": 8.65, "in_8.65_ang_of_line": {"rings_of_3_4_5_or_7_atoms": {"4": 1}, "atoms_without_their_four_usual_neighbours": {"Te bonded to 3 Zn": 2}}, "shortest_and_longest_bonds_ang": {"Zn–Te": [2.56, 2.75]}, "least_and_greatest_bond_angle_deg": [84, 134]}, "at_the_core": {"ang_from_the_core's_middle": 4.4, "side": "away from the extra half-plane (stretched)", "clean_site's_Voronoi_volume_percent_over_the_crystal's": 4.3, "clean_site's_neighbours": {"Te": 4}, "electron's_potential_energy_at_the_clean_site_over_the_far_atoms'_eV": 0.18, "nearest_atoms": "4 Te at 2.77–2.82 Å", "ang_off_its_site": 0.11, "host_atoms_that_moved_over_0.3_bonds": 0, "Lowdin_charge_e": 0.53, "moment_added_to_the_cell_muB": 0.0, "charge_correction_eV": 0.07, "atoms": ["Ag 0.00 0.00 0.00", "Te 1.45 -0.72 -2.25", "Te 1.47 -0.80 2.22", "Te -2.63 -0.84 -0.38", "Te 0.03 2.82 -0.16", "Zn 1.68 -3.31 -1.85", "Zn -3.77 -0.01 1.80", "Zn 0.11 0.11 4.23", "Zn -1.22 3.67 1.95", "Zn 0.11 0.10 -4.40", "Zn 3.88 0.16 -2.15", "Zn 2.50 3.68 -0.07", "Zn 3.89 0.14 2.23", "Zn -1.21 3.69 -2.31", "Zn -3.77 0.14 -2.51", "Zn 1.66 -3.42 2.54", "Te -0.76 -4.24 -1.81", "Zn -3.13 -3.43 -0.76", "Te -2.40 -0.79 4.04"]}, "in_the_perfect_crystal": {"nearest_atoms": "4 Te at 2.74 Å", "ang_off_its_site": 0.0, "host_atoms_that_moved_over_0.3_bonds": 0, "Lowdin_charge_e": 0.53, "moment_added_to_the_cell_muB": 0.0, "charge_correction_eV": 0.07, "atoms": ["Ag 0.00 0.00 0.00", "Te 1.30 -0.92 2.23", "Te 1.30 -0.92 -2.23", "Te -2.58 -0.92 0.00", "Te 0.00 2.74 0.00", "Zn 0.03 -0.02 4.32", "Zn 0.03 -0.02 -4.32", "Zn -3.76 -0.02 -2.14", "Zn -3.76 -0.02 2.14", "Zn -1.23 3.56 -2.14", "Zn -1.23 3.56 2.14", "Zn -2.53 -3.52 0.00", "Zn 2.48 3.55 0.00", "Zn 1.27 -3.52 -2.19", "Zn 1.27 -3.52 2.19", "Zn 3.74 -0.02 2.19", "Zn 3.74 -0.02 -2.19"]}}, "notes_on_the_results": {"doubts": ["The defect is hardly bound or is repelled, so the value is only that of the best place tried, 4 Å from the core's middle, and would tend to zero farther out."]}, "run_times": ["r²SCAN relaxation of the host alone in the dipole's cell, with a search for lower electronic states, in our DFT code (576 atoms): 57 s on one H100.", "a search of a defect's sites and shapes, with the learned potential PET-MAD, 2 runs (576 atoms): 168 to 205 s each on 16 vCPUs (AMD EPYC 9755).", "r²SCAN relaxation of the defect in the dipole's cell, with a search for lower electronic states, in our DFT code, 39 runs (576 atoms): 69 to 428 s each on one H100.", "relaxations with a learned potential, and not DFT, 8 runs (576 atoms): 3 to 7 s each on one shared H100.", "r²SCAN relaxation of the host after the guest has left, in the dipole's cell, with a search for lower electronic states, in our DFT code, 6 runs (576 atoms): 78 to 94 s each on one H100.", "HSE06 single point of the defect in the dipole's cell, with a search for lower electronic states, in our DFT code, 4 runs (576 atoms): 142 to 261 s each on one H100.", "HSE06 single point of the host alone in the dipole's cell, with a search for lower electronic states, in our DFT code (576 atoms): 124 s on one H100.", "r²SCAN relaxation of carriers that the clean core traps, in the dipole's cell, with a search for lower electronic states, in our DFT code, 7 runs (576 atoms): 152 to 400 s each on one H100.", "HSE06 single point of carriers that the clean core traps, in the dipole's cell, with a search for lower electronic states, in our DFT code, 2 runs (576 atoms): 153 to 161 s each on one H100.", "dielectric-dependent r²SCAN hybrid single point of the defect in the dipole's cell, with a search for lower electronic states, in our DFT code (576 atoms): 205 s on one H100.", "dielectric-dependent r²SCAN hybrid single point of the host alone in the dipole's cell, with a search for lower electronic states, in our DFT code (576 atoms): 190 s on one H100.", "r²SCAN relaxation of the host alone in the perfect supercell, with a search for lower electronic states, in our DFT code (576 atoms): 49 s on one H100.", "r²SCAN relaxation of the defect in the perfect supercell, with a search for lower electronic states, in our DFT code, 5 runs (576 atoms): 69 to 202 s each on one H100.", "HSE06 single point of the defect in the perfect supercell, with a search for lower electronic states, in our DFT code, 2 runs (576 atoms): 152 to 201 s each on one H100.", "HSE06 single point of the host alone in the perfect supercell, with a search for lower electronic states, in our DFT code (576 atoms): 127 s on one H100.", "dielectric-dependent r²SCAN hybrid single point of the defect in the perfect supercell, with a search for lower electronic states, in our DFT code (576 atoms): 187 s on one H100.", "dielectric-dependent r²SCAN hybrid single point of the host alone in the perfect supercell, with a search for lower electronic states, in our DFT code (576 atoms): 191 s on one H100."]}